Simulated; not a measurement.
{"formula": "MgSe2", "space_group": "P6_3/mmc", "property": "orbital make-up of the electronic states", "method": {"name": "r²SCAN+rVV10, with Löwdin's projections of the states", "program": "our DFT code", "known_error": "In our tests on 61 crystals, our DFT code and VASP agreed within 0.05 eV on a centre and 1 point on a share nine times in ten, but another choice of orbitals often changes a share by 10 to 60% of itself, and typically moves a centre by 0.1 eV, or by 0.3 for an early metal's d and 0.7 for a metal's p."}, "notes": ["Our DFT code projects the states on free atoms' orbitals, made orthogonal by Löwdin's method, and our own script averages over energy, so counts and shares are approximate.", "A shell's centre is the mean energy of the middle 80% of its filled states, over all its element's atoms, and its marks are the means around their 10% and 90% points. Its count includes its share of the bonds, so a formally empty shell has one too.", "Energies are from the valence-band top, and states are counted down to −17 eV. A shell may have gaps between its marks, so its centre is a mean and needn't be a level. Weight in a distant band can pull a mark far out, and the centre too.", "The shares of the highest filled and the lowest empty state are means over any states that are degenerate with them. Those within 0.3 eV can differ, since a flatter band nearby can outweigh that state.", "The rest of the states lies in shells that aren't named, such as most elements' outer s, or in no orbital, as between the atoms. Most metals' empty p shells aren't projected on, so their neighbours' counts and shares take in part of that weight.", "These states are calculated without spin–orbit coupling, which would split Se 4p."], "caution": "The crystal's structure or ground state is in some doubt; see the notes after the results.", "values": {"filled_shells": {"Se 4p": {"electrons_per_atom": 4.7, "centre_eV": -2.94, "lower_mark_eV": -5.5, "upper_mark_eV": -0.8}}, "shares_within_0.3_eV_of_the_valence_band_top_percent": {"Se 4p": 97, "the rest": 3}, "shares_within_0.3_eV_of_the_conduction_band_bottom_percent": {"Se 4p": 71, "the rest": 29}, "shares_of_the_highest_filled_state_percent": {"Se 4p": 98, "the rest": 2}, "shares_of_the_lowest_empty_state_percent": {"Se 4p": 62, "the rest": 38}}, "structure": {"cell": {"a": 4.151, "c": 9.848}, "sites": [["Mg", "2a", 0, 0, 0], ["Se", "4f", "1/3", "2/3", 0.1293]], "relaxed_in": "r²SCAN+rVV10", "starting_structure": "a calculated one from the Alexandria database"}, "ground_state": {"method": "r²SCAN+rVV10", "program": "our DFT code", "energy_above_hull_meV_per_atom": 131, "magnetic_order": "none"}, "notes_on_the_results": {"notes": ["The remaining notes are on the crystal's structure and ground state.", "The crystal lies 131 meV per atom above another structure of this formula, one from the Materials Project in space group Pa-3.", "In r²SCAN+rVV10, a gap as narrow as this crystal's is often half the real one, or less."]}, "run_times": {"this_property": ["Our DFT code, r²SCAN+rVV10 single point with density of states (6 atoms, 192 k-points, 1,536-point k-mesh for the density of states): 10 s on 16 vCPUs (Intel Xeon)."]}}